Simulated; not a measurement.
{"formula": "Pt2CuAl", "space_group": "P4/mmm", "property": "relaxed structure and formation energy", "method": {"name": "r²SCAN", "program": "our DFT code", "known_error": "On alloys and other crystals with few anions or none in our tests, it missed measured formation enthalpies by 0.05 eV per atom and volumes by 1.5% on average."}, "notes": ["A learned potential took the relaxation's first steps, and DFT finished it. No distortion of lower symmetry was looked for, except any that an order of spins or orbitals brings, so the crystal may be unstable against one.", "The values with spin–orbit coupling rest on a further run, with no atom moved. All the others leave it out. In our tests on six compounds, our DFT code and VASP differed by 0.01 eV per atom on average in the coupling's effect on the formation energy.", "The hull is built from a list of measured and predicted phases of these elements, in the same method. Most of those were relaxed by a learned potential and then loosely by DFT, which in a few left the potential's cell as it was.", "In our tests the cohesive energies of 22 transition metals missed by 0.4 eV per atom on average, and a compound carries its elements' errors in proportion.", "The states at the Fermi level are averaged over about 0.1 eV.", "The formation energy is relative to fcc Pt, fcc Cu and fcc Al.", "A real form can lie above another if it is made at high pressure or temperature. DFT can also misrank two forms, as r²SCAN puts rutile above anatase, and hcp Co above bcc."], "structure": {"cell": {"a": 3.966, "c": 3.497}, "sites": [["Pt", "2e", 0, 0.5, 0.5], ["Cu", "1a", 0, 0, 0], ["Al", "1c", 0.5, 0.5, 0]], "relaxed_in": "r²SCAN", "before_relaxation": {"source": "a calculated one from the Materials Project", "space_group": "P4/mmm", "cell": {"a": 3.971, "c": 3.489}, "sites": [["Pt", "2e", 0, 0.5, 0.5], ["Cu", "1a", 0, 0, 0], ["Al", "1c", 0.5, 0.5, 0]]}}, "values": {"formation_energy_eV_per_atom": -0.746, "energy_above_hull_meV_per_atom": 11, "cohesive_energy_eV_per_atom": 5.46, "band_gap_eV": 0.0, "states_at_fermi_level_per_eV_per_atom": 0.18, "unenhanced_sommerfeld_coefficient_mJ_per_K2_per_mol_of_atoms": 0.42, "density_g_per_cm3": 14.51, "volume_Å3_per_atom": 13.75, "magnetic_order": "none", "formation_energy_with_spin_orbit_eV_per_atom": -0.721, "band_gap_with_spin_orbit_eV": 0.0, "states_at_fermi_level_with_spin_orbit_per_eV_per_atom": 0.19, "dimensions_of_bonding": 3, "is_polar": false, "nearest_neighbours_Å": {"Pt–Al": 2.64, "Pt–Cu": 2.64}, "neighbours": {"Pt": "4 Cu at 2.64 Å, 4 Al at 2.64 Å and 4 Pt at 2.80 Å [cuboctahedron]", "Cu": "8 Pt at 2.64 Å and 4 Al at 2.80 Å [cuboctahedron]", "Al": "8 Pt at 2.64 Å and 4 Cu at 2.80 Å [cuboctahedron]"}, "shortest_distances_of_other_pairs_Å": {"Cu–Cu": 3.5, "Al–Al": 3.5}, "lowest_mixture_of_other_formulas": [{"formula": "Pt3Cu2Al", "space_group": "Cmmm", "share_of_atoms": 0.75, "formation_energy_eV_per_atom": -0.572, "structure_is_from": "Alexandria"}, {"formula": "PtAl", "space_group": "P2_13", "share_of_atoms": 0.25, "formation_energy_eV_per_atom": -1.11, "structure_is_from": "the Materials Project"}], "energy_above_that_mixture_meV_per_atom": -39}, "notes_on_the_results": {"notes": ["The crystal lies 11 meV per atom above another structure of this formula, one from Alexandria in space group I4/mmm. That structure has a formation energy of −0.758 eV per atom and 13.8 Å³ per atom, and is listed with 4 atoms in its primitive cell. On its own mesh of k-points, that structure's gap is zero in r²SCAN.", "The relaxed crystal is itself among the listed phases, one from the Materials Project, and the Materials Project or the COD lists a sample in its space group.", "No lower state came from starting with parallel spins.", "Its electrons could fill whole bands, but these overlap the next by at least 1.13 eV."]}, "run_times": {"relaxation_and_ground_state": ["Our DFT code, r²SCAN single point, 4 runs (4 atoms): from 2 s (588 k-points, light settings) to 13 s (588 k-points, spin-polarised, light settings) on 4 vCPUs, summing to 28 s.", "Our DFT code, r²SCAN relaxation (4 atoms, 686 k-points, 7 steps): 16 s on 4 vCPUs (AMD EPYC).", "Our DFT code, r²SCAN relaxation (4 atoms, 3,744 k-points, 5 steps): 28 s on 16 vCPUs (Intel Xeon).", "Our DFT code, r²SCAN single point with band energies (4 atoms, 768 k-points, bands at 354 k-points): 8 s on 4 vCPUs (Intel Xeon 6975P-C).", "Our DFT code, r²SCAN single point with density of states (4 atoms, 2,662 k-points): 3 s on one H100 GPU.", "Our DFT code, r²SCAN+SOC single point with density of states (4 atoms, 2,662 k-points): 19 s on 16 vCPUs (AMD EPYC).", "Together these used 16 vCPU-minutes and 3 s of an H100."]}}